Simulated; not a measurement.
{"title": "The residual resistivity of MoSi2 (C11b) with O between the sites, 3.2 for each 100 of all its sites", "composition, at.%": {"Mo": 32.3, "Si": 64.6, "O": 3.1}, "the perfect crystal": "MoSi2 (C11b), I4/mmm (139)", "series": ["The residual resistivity of MoSi2 (C11b) with O between the sites", "The residual resistivity of MoSi2 (C11b) with defects, about 3 for each 100 of all the crystal's sites", "The residual resistivity of conductors with O between the sites, about 3 for each 100 of all the crystal's sites"], "method": "The Kubo–Greenwood formula, summed by our own script on the levels and velocities of plane-wave PAW DFT in VASP 6.6.1, in r²SCAN, PBEsol and LDA, all on structures that PBEsol relaxed at 520 eV on 2×2×2 k-points. Each method has one self-consistent run on each cell, on 8 other inequivalent k-points, at 400 eV, with a Gaussian smearing of 0.1 eV and the PBE PAW datasets O, Si and Mo. The runs have no spin, and no moments were tried. A periodic cell conducts perfectly by itself, so each one's conductivity, as a mean over directions, was summed with an added scattering rate η of 0.1 to 0.5 eV (a Lorentzian's half width), and fitted to 1/(ρ + aη) + cη. The result is the cells' mean ρ, and the extrapolation is our own. The atoms are at rest, so it leaves out phonons, as well as grain boundaries, surfaces, spin–orbit coupling and localisation beyond the cell.", "structures found by": "Three supercells of different shapes each had 63 Mo and 126 Si sites. In each, 6 O atoms were put at random, but at least 2.45 Å apart, on images of one place. That place is the lowest that the learned potential PET-MAD found for a lone one, by relaxing it from 8 holes and points between neighbours. Each cell was shaken and relaxed on PET-MAD, and PBEsol then relaxed its atoms and its cell. The disorder is frozen in, and wasn't annealed. We didn't calculate whether the crystal would hold so much, or would hold it in this form, so a real film may instead have other defects, clusters or a second phase.", "our tests": "We compared about 680 of our results with about 3 defects for each 100 sites, in PBEsol, with the dilute limit by another method and program, which they needn't match exactly. In hosts with ample carriers, about 530 defects with no spin gave a median of 0.99 times that limit, with four fifths between 0.78 and 1.22 times, and all between 0.3 and 2.5. Another 70 weak scatterers, whose limit is under 5 µΩ·cm, gave 0.8 to 2.3 times, and 34 that were run with spin 0.2 to 1.9. In semimetals and other hosts with few carriers, 46 gave 0.1 to 3.3 times. That leaves out the cases that we call unresolved and ten whose guests lay in another place, and no larger amount was compared. The functionals share these errors, so their spread is no bound on them.", "lab check": "This method narrowly passed its lab check on crystals. r²SCAN (or PBEsol, for three with moments) was off by a factor of 1.32 on average, where our limit for passing is 1.35, against the measured residual resistivities of 21 crystals with 2 to 26% of vacancies or solutes. It gave 0.6 to 1.3 times the measured value, but 3.5 times for one nitride whose perfect crystal is unstable. It put in the right order all ten pairs that differ only in amount, and whose measured values differ by over 20%. None had interstitials or exchanged atoms, and none was of NiAl, TiN, Ru, Mo, Rh or Ir.", "doubts": ["Some of these results are doubtful; see the notes after them."], "results": {"r²SCAN": {"the residual resistivity, in µΩ·cm": 163, "the same from each cell alone, µΩ·cm": [145, 241, 105], "the same from η of 0.2 to 0.6 eV, µΩ·cm": 308, "the same for the perfect crystal, which should give zero, µΩ·cm": 3.7, "states at the Fermi level, per eV and atom": 0.074, "the perfect crystal's states there": 0.068}, "PBEsol": {"the residual resistivity, in µΩ·cm": 169, "the same from each cell alone, µΩ·cm": [155, 224, 127], "the same from η of 0.2 to 0.6 eV, µΩ·cm": 290, "the same for the perfect crystal, which should give zero, µΩ·cm": 3.2, "states at the Fermi level, per eV and atom": 0.089, "the perfect crystal's states there": 0.081}, "LDA": {"the residual resistivity, in µΩ·cm": 166, "the same from each cell alone, µΩ·cm": [156, 213, 129], "the same from η of 0.2 to 0.6 eV, µΩ·cm": 284, "the same for the perfect crystal, which should give zero, µΩ·cm": 3.1, "states at the Fermi level, per eV and atom": 0.09, "the perfect crystal's states there": 0.082}}, "the methods' range, as % of their mean": 4, "the resistivity over the number of defects for each 100 of all the sites, µΩ·cm": {"r²SCAN": 51, "PBEsol": 53, "LDA": 52}, "each element's rough share of the states at the Fermi level within the atoms' spheres, in r²SCAN, %": {"Mo": 80, "Si": 19, "O": 1}, "the relaxed cells, in PBEsol": {"density, g/cm³": 6.26, "the perfect crystal's density, g/cm³": 6.35, "swelling over the perfect crystal with as many sites, % by volume (unsure by 0.5 points or more)": 2.4, "a guest's mean number of host atoms within 1.25 times its distance from the second nearest": {"Si": 2.1, "Mo": 1.9}, "the largest principal strain of any cell against the perfect crystal, at equal volumes, % (unsure by up to 2 points)": 0.8, "rms move of the atoms from their sites, Å": 0.1, "shortest and typical distance from an atom of the first element to the nearest of the second, Å": {"O–O": [2.33, 5.06], "O–Mo": [2.02, 2.05], "O–Si": [1.65, 1.8], "Mo–Mo": [3.01, 3.17], "Mo–Si": [2.41, 2.53], "Si–Si": [2.33, 2.58]}}, "the first cell": {"vectors, Å": [[-11.303, 4.786, 3.959], [6.456, 9.572, 7.907], [1.619, 7.978, -11.867]], "atoms, Å": [["O", -6.53, 4.76, 3.1], ["O", -3.24, 4.77, -3.1], ["O", -1.6, 12.77, -3.08], ["O", -8.74, 4.78, 2.35], ["O", -6.43, 11.16, -3.06], ["O", 3.21, 17.55, -3.1], ["Si", 1.6, 7.98, -9.18], ["Si", 1.62, 7.98, -6.56], ["Si", -1.53, 11.17, -9.18], ["Si", -1.57, 11.16, -6.58], ["Si", -1.46, 4.78, -1.22], ["Si", -1.58, 4.78, 1.31], ["Si", 0.02, 6.38, -5.26], ["Si", 0.02, 6.37, -2.63], ["Si", 1.64, 11.17, -9.18], ["Si", 1.62, 11.19, -6.58], ["Si", 1.63, 4.76, -1.28], ["Si", 1.64, 4.77, 1.32], ["Si", -6.47, 12.73, -5.16], ["Si", -6.46, 12.89, -2.52], ["Si", -6.41, 6.48, 2.58], ["Si", -4.85, 14.3, -6.51], ["Si", -4.82, 7.97, -1.27], ["Si", -4.8, 7.97, 1.3], ["Si", -3.19, 9.54, -5.28], ["Si", -3.19, 9.53, -2.62], ["Si", -3.16, 12.77, -5.3], ["Si", -3.32, 12.78, -2.52], ["Si", -3.19, 6.39, 2.65], ["Si", -3.21, 6.4, 5.27], ["Si", -1.54, 7.96, -1.27], ["Si", -1.58, 7.95, 1.32], ["Si", 0.04, 9.54, -5.26], ["Si", 0.03, 9.55, -2.63], ["Si", -0.02, 12.77, -5.29], ["Si", 0.12, 12.77, -2.56], ["Si", 0.02, 6.38, 2.67], ["Si", -0.01, 6.4, 5.26], ["Si", 1.63, 7.96, -1.28], ["Si", 1.64, 7.97, 1.32], ["Si", 3.19, 9.59, -5.21], ["Si", 3.23, 9.58, -2.64], ["Si", 3.21, 12.79, -5.24], ["Si", 3.21, 12.79, -2.65], ["Si", 3.23, 6.38, 2.66], ["Si", 3.21, 6.4, 5.26], ["Si", -8.21, 11.16, -1.2], ["Si", -8.07, 11.14, 1.33], ["Si", -6.46, 15.94, -5.22], ["Si", -6.47, 15.96, -2.62], ["Si", -6.47, 9.53, 2.66], ["Si", -6.48, 9.54, 5.25], ["Si", -4.71, 11.11, -1.18], ["Si", -4.85, 11.15, 1.33], ["Si", -4.87, 8.0, 6.59], ["Si", -3.25, 15.98, -2.63], ["Si", -3.23, 9.56, 2.66], ["Si", -3.25, 9.58, 5.22], ["Si", -1.59, 11.03, -1.21], ["Si", -1.61, 11.16, 1.32], ["Si", -1.64, 8.01, 6.55], ["Si", -0.03, 15.99, -2.64], ["Si", 0.0, 9.57, 2.65], ["Si", -0.03, 9.58, 5.23], ["Si", 1.63, 11.14, -1.28], ["Si", 1.61, 11.18, 1.3], ["Si", 1.6, 8.02, 6.56], ["Si", 3.22, 15.84, -2.56], ["Si", 3.23, 9.59, 2.64], ["Si", 3.24, 9.58, 5.24], ["Si", 4.82, 11.18, -1.31], ["Si", 4.82, 11.18, 1.28], ["Si", 4.85, 7.98, 6.58], ["Si", 6.45, 15.95, -2.65], ["Si", -6.47, 12.76, 2.66], ["Si", -6.48, 12.75, 5.24], ["Si", -4.83, 14.42, -1.24], ["Si", -4.86, 14.36, 1.31], ["Si", -4.87, 17.57, -1.29], ["Si", -4.88, 17.57, 1.3], ["Si", -4.89, 11.14, 6.58], ["Si", -4.89, 11.16, 9.19], ["Si", -3.25, 12.76, 2.65], ["Si", -3.28, 12.74, 5.21], ["Si", -1.63, 14.51, -1.21], ["Si", -1.64, 14.37, 1.31], ["Si", -1.66, 17.59, -1.29], ["Si", -1.66, 17.59, 1.32], ["Si", -1.67, 11.17, 6.55], ["Si", -1.72, 11.21, 9.2], ["Si", -0.03, 12.76, 2.61], ["Si", -0.03, 12.74, 5.23], ["Si", 1.56, 14.41, -1.26], ["Si", 1.58, 14.38, 1.3], ["Si", 1.46, 17.59, -1.22], ["Si", 1.61, 17.59, 1.32], ["Si", 1.58, 11.11, 6.55], ["Si", 1.7, 11.29, 9.28], ["Si", 3.22, 12.79, 2.59], ["Si", 3.24, 12.62, 5.33], ["Si", 4.87, 14.36, -1.28], ["Si", 4.84, 14.37, 1.3], ["Si", 4.97, 17.56, -1.22], ["Si", -1.6, 7.96, -6.6], ["Si", 4.92, 11.15, 6.59], ["Si", -1.59, 1.61, 1.32], ["Si", 6.45, 12.76, 2.6], ["Si", 0.0, 3.18, -2.66], ["Si", -4.88, 14.36, 6.56], ["Si", -4.87, 14.35, 9.16], ["Si", -3.26, 15.97, 2.65], ["Si", -3.27, 15.97, 5.21], ["Si", -1.73, 20.74, -1.32], ["Si", -8.12, 11.15, -6.52], ["Si", -1.7, 14.36, 6.43], ["Si", -1.6, 14.33, 8.75], ["Si", -0.04, 16.0, 2.63], ["Si", -0.02, 15.98, 5.24], ["Si", -4.85, 11.03, -9.28], ["Si", -4.84, 11.2, -6.51], ["Si", -4.97, 4.77, -1.25], ["Si", -4.69, 4.77, 1.25], ["Si", -3.24, 6.37, -5.3], ["Si", -3.21, 6.49, -2.57], ["Si", -3.27, 19.14, 2.65], ["Si", -9.71, 9.55, -2.63], ["Si", -9.77, 6.37, 2.64], ["Si", -8.09, 14.36, -6.51], ["Si", -8.12, 7.97, -1.29], ["Si", -8.13, 7.92, 1.31], ["Si", -6.47, 9.62, -5.27], ["Si", -6.46, 9.44, -2.55], ["Mo", 1.61, 7.98, -11.83], ["Mo", -3.21, 3.16, -0.04], ["Mo", -1.42, 4.78, -4.05], ["Mo", -0.01, 6.37, -7.88], ["Mo", 0.03, 3.17, 0.04], ["Mo", -9.68, 9.55, 0.05], ["Mo", -6.58, 12.75, -7.56], ["Mo", -6.46, 6.39, 0.01], ["Mo", -4.85, 7.99, -3.92], ["Mo", -3.23, 9.58, -7.95], ["Mo", -3.02, 12.77, -7.87], ["Mo", -3.19, 6.36, -0.04], ["Mo", -1.61, 7.91, -3.92], ["Mo", 0.04, 9.58, -7.88], ["Mo", -1.57, 4.79, 3.94], ["Mo", 0.05, 6.38, 0.03], ["Mo", 1.61, 7.99, -3.91], ["Mo", 3.23, 9.57, -7.83], ["Mo", 3.24, 12.77, -7.89], ["Mo", -8.07, 11.14, 3.96], ["Mo", -8.28, 11.14, -3.98], ["Mo", -8.08, 7.91, 3.95], ["Mo", -6.45, 9.55, -0.01], ["Mo", -4.58, 11.16, -3.98], ["Mo", -4.87, 7.95, 3.94], ["Mo", -3.21, 9.52, 0.05], ["Mo", -1.55, 10.94, -4.02], ["Mo", -1.61, 7.98, 3.93], ["Mo", 0.03, 9.55, 0.03], ["Mo", 1.6, 11.2, -3.92], ["Mo", 1.62, 7.99, 3.94], ["Mo", 3.23, 9.57, 0.0], ["Mo", 4.82, 11.18, -3.94], ["Mo", -6.47, 12.76, 7.89], ["Mo", -6.46, 12.75, 0.0], ["Mo", -4.82, 14.34, -3.87], ["Mo", -4.87, 17.54, -3.95], ["Mo", -4.87, 11.15, 3.94], ["Mo", -3.21, 12.77, 0.01], ["Mo", -1.61, 14.57, -4.06], ["Mo", -3.28, 9.61, 7.93], ["Mo", -1.64, 11.17, 3.92], ["Mo", -0.03, 12.77, -0.03], ["Mo", 1.59, 14.4, -3.92], ["Mo", -0.22, 9.6, 7.8], ["Mo", 1.62, 11.21, 3.94], ["Mo", 3.21, 12.78, -0.02], ["Mo", 4.81, 14.4, -3.95], ["Mo", 3.41, 9.59, 7.81], ["Mo", 4.83, 11.2, 3.94], ["Mo", 6.44, 12.76, -0.02], ["Mo", -4.88, 14.36, 3.93], ["Mo", -3.26, 15.99, 0.04], ["Mo", -3.3, 12.74, 7.81], ["Mo", -1.66, 14.37, 3.93], ["Mo", -0.04, 16.01, 0.04], ["Mo", 0.02, 12.71, 7.93], ["Mo", 1.4, 14.37, 3.85], ["Mo", 3.21, 15.99, -0.03], ["Mo", -3.28, 19.14, 0.01], ["Mo", -3.29, 15.97, 7.82], ["Mo", -1.62, 17.58, 3.97], ["Mo", -0.05, 19.22, 0.0]]}, "notes_on_the_results": {"doubts": ["In r²SCAN and PBEsol the cells differ so much that the value is over 15% unsure.", "In r²SCAN, PBEsol and LDA a higher range of η moves the value by over 20%.", "In r²SCAN, PBEsol and LDA the cells have so few levels near the Fermi level that the extrapolation is doubtful.", "The perfect crystal has few or slow carriers, which so few k-points sample poorly, so with few or weak defects the value may be off severalfold."]}, "run_times": ["relaxations with the learned potential PET-MAD, and not DFT, 5 runs (55 to 195 atoms): 25 to 1,357 s each on 4 vCPUs (AMD EPYC, Intel Xeon).", "PBEsol relaxation, in VASP, 4 runs (189 to 195 atoms): 452 to 2,186 s each on 32 vCPUs (AMD EPYC).", "r²SCAN single point with optical matrix elements, in VASP, 6 runs (189 to 195 atoms): 786 to 2,079 s each on 32 vCPUs (AMD EPYC, Intel Xeon).", "PBEsol single point with optical matrix elements, in VASP, 6 runs (189 to 195 atoms): 514 to 1,156 s each on 32 vCPUs (AMD EPYC, Intel Xeon).", "LDA single point with optical matrix elements, in VASP, 6 runs (189 to 195 atoms): 697 to 1,176 s each on 32 vCPUs (AMD EPYC)."]}